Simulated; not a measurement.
{"formula": "YAgS2", "space_group": "P2/m", "property": "relaxed structure and formation energy", "method": {"name": "r²SCAN", "program": "dft", "known_error": "On compounds other than oxides and halides in our tests, it missed measured formation enthalpies by 0.06 eV per atom and volumes by 1.6% on average. Its competing phases and elements may have used any of our builds. Put on one zero, their energies agreed within 0.13 meV per atom in nine of ten, but about one magnetic run in fifty ended in another state."}, "notes": ["DFT took every step of the relaxation. No distortion of lower symmetry was looked for, except any that an order of spins or orbitals brings, so the crystal may be unstable against one.", "The hull is built from a list of measured and predicted phases of these elements, in the same method. Most of those were relaxed by a learned potential and then loosely by DFT, which in a few left the potential's cell as it was.", "In our tests the cohesive energies of 22 transition metals missed by 0.4 eV per atom on average, and a compound carries its elements' errors in proportion.", "A label such as Y1 counts that element's sites, in the structure's order.", "The formation energy is relative to fcc Ag, hcp Y (ferromagnetic in r²SCAN, unlike the real metal; the moments lower that metal by about 40 meV per Y atom) and orthorhombic S₈.", "r²SCAN puts Cu's and Ag's filled d levels too high, so such a compound's gap is typically 0.6 to 1.1 eV too narrow, and can close."], "values": {"formation_energy_eV_per_atom": -1.554, "energy_above_hull_meV_per_atom": 13, "cohesive_energy_eV_per_atom": 4.78, "band_gap_eV": 2.36, "gap_is_direct": false, "least_direct_gap_eV": 2.4, "density_g_per_cm3": 4.64, "volume_Å3_per_atom": 23.36, "magnetic_order": "none", "dimensions_of_bonding": 3, "is_polar": false, "nearest_neighbours_Å": {"Ag–S": 2.48, "Y–S": 2.73}, "neighbours": {"Ag": "4 S (1 at 2.48, 2 at 2.58 and 1 at 2.83 Å) and 1 Ag at 3.09 Å [AgS₄, with angles of 96, 102, 109 and 123°]", "Y1": "6 S (2 at 2.73 and 4 at 2.76 Å) [YS₆ octahedron, angles 86 to 94°]", "Y2": "6 S (4 at 2.74 and 2 at 2.77 Å) [YS₆ octahedron, angles 85 to 95°]", "S1": "2 Ag at 2.48 and 2.83 Å and 3 Y (1 at 2.73 and 2 at 2.74 Å)", "S2": "2 Ag at 2.58 Å and 3 Y (2 at 2.76 and 1 at 2.77 Å)"}, "shortest_distances_of_other_pairs_Å": {"Ag–Y": 3.5}, "lowest_mixture_of_other_formulas": [{"formula": "Y2S3", "space_group": "Ia-3", "share_of_atoms": 0.625, "formation_energy_eV_per_atom": -2.408, "structure_is_by_analogy": true}, {"formula": "Ag2S", "space_group": "Cmcm", "share_of_atoms": 0.375, "formation_energy_eV_per_atom": -0.125, "structure_is_from": "the Materials Project"}], "energy_above_that_mixture_meV_per_atom": -1}, "structure": {"cell": {"a": 6.668, "b": 4.029, "c": 6.958, "beta": 91.64}, "sites": [["Ag", "2m", 0.415, 0, 0.704], ["Y", "1a", 0, 0, 0], ["Y", "1f", 0, 0.5, 0.5], ["S", "2m", 0.2166, 0, 0.3396], ["S", "2n", 0.2234, 0.5, 0.8414]], "relaxed_in": "r²SCAN", "before_relaxation": {"source": "a calculated one from the Alexandria database", "space_group": "P2/m", "cell": {"a": 6.689, "b": 4.052, "c": 6.996, "beta": 91.1}, "sites": [["Ag", "2m", 0.4117, 0, 0.7015], ["Y", "1a", 0, 0, 0], ["Y", "1f", 0, 0.5, 0.5], ["S", "2m", 0.2169, 0, 0.3374], ["S", "2n", 0.222, 0.5, 0.8396]]}}, "notes_on_the_results": {"notes": ["Through its 4 S, Ag shares edges with 1 Ag and 3 Y, and corners with 2 Ag (Ag–S–Ag 102°) and 6 Y. Through its 6 S, Y1 shares edges with 2 Ag and 6 Y, and corners with 8 Ag. Through its 6 S, Y2 shares edges with 4 Ag and 6 Y, and corners with 4 Ag.", "The crystal lies 13 meV per atom above another structure of this formula, one built by analogy with a form of YCuS₂, in space group Pnma. That structure has a formation energy of −1.566 eV per atom and 22.8 Å³ per atom, and is listed with 16 atoms in its primitive cell. On its own mesh of k-points, that structure's gap is 2.6 eV in r²SCAN.", "The Y₂S₃ in the mixture lies 9 meV per atom below a measured form, which is in space group P2_1/m (COD 4030479).", "No moments survive from a start with parallel spins.", "The band gap is indirect, from Γ to the zone-boundary point k = (0.5, 0, 0). The least direct gap lies at Γ. Here k is in the reciprocal axes of the conventional cell."]}, "run_times": {"relaxation_and_ground_state": ["The learned potential PET-MAD, first guess at the structure, which DFT may not use (8 atoms): 16 s on 4 vCPUs (AMD EPYC).", "r²SCAN single point, 4 runs (8 atoms): from 12 s (48 k-points, spin-polarised) to 14 s (216 k-points) on 4 vCPUs (Intel Xeon), summing to 51 s.", "r²SCAN relaxation, 3 runs (8 atoms): from 9 s (36 k-points, 3 steps) to 17 s (48 k-points, 5 steps) on 4 vCPUs (Intel Xeon), summing to 37 s.", "r²SCAN single point with band energies, 2 runs (8 atoms, 48 k-points): 10 s (bands at 34 k-points) and 11 s (bands at 104 k-points) on 4 vCPUs (Intel Xeon).", "Together these used 8.3 vCPU-minutes."]}}